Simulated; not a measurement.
{"material": "I4/mmm In(001) on Pmn2₁ Cu₂CdSiSe₄(010)", "family": "metals on semiconductors and insulators", "design": {"substrate": "Cu2CdSiSe4", "film": "In", "fit": 1}, "method": "One abrupt interface between two stoichiometric slabs in vacuum, at 0 K, with the film strained to the substrate. Indices are on the axes of each space group's standard setting. Each crystal was relaxed beforehand in r²SCAN+rVV10 in VASP. The learned potential PET-MAD ranked its faces and endings, and with D3 chose the arrangement, and but for magnetic metals and some other magnets set the film's thinning and inner displacements and each slab's far face, which DFT holds as they are. r²SCAN+rVV10 in our DFT code (PAW, 480 eV, dipole correction) relaxed up to 6 Å on each side of the interface, and the same atoms of each slab alone, for up to three pairs of endings. The values are those of the pair with the highest work of separation less the cost of its two cuts, which is the potential's less what the bare slabs gain in DFT. Band edges are those of the unstrained bulk crystals in HSE06, plus any spin–orbit shift from r²SCAN in VASP, lined up by the atoms' potentials in each slab's middle, and followed to the interface along any field there.", "check_against_measurements": {"summary": "The barriers were compared with published measurements on 249 pairs, whatever face was measured and with a pair's two barriers related by its measured gap, and were 0.45 eV off for electrons and 0.53 for holes (root mean square), with the largest misses on wide gaps. Their differences between two substrates under one metal beat predicting none, though for electrons only narrowly without the gaps of over 5 eV, but those between two metals on one substrate didn't: they were 0.44 eV off against 0.38, though 70% of those measured at 0.2 eV or more had the right sign. The works were compared with those of 62 pairs, mostly from liquid drops on ceramics or glass and then raised by 28% (the median by which the solid metals' calculated surface energies exceed their liquids' measured surface tensions), and were 0.76 J/m² too high on average, most of all on nitrides, SiC and diamond, and their differences were worse than predicting none (1.04 against 0.54 J/m²). The dipole is unchecked. Where two metals' barriers were calculated to differ by 0.65 eV or more, the measured difference was typically a third of that, so a ranking of metals is the calculation's, and may not hold in real contacts. The 25 electron barriers that were calculated at 0.6 eV or less, with 1.5 eV or more for holes, were 0.5 eV too low on average. About a fifth of the library was added after this comparison: most of its magnets, ordered alloys and semimetals, every crystal of over 24 atoms, and those with Pr, Nd or a noble gas. Eleven electron barriers with those metals, seven of them Cr's, were then 0.77 eV off, or 0.43 without Cr on BN, which was 2.2 eV too low. Three more were stopped unfinished.", "properties": {"electron barrier": {"bar": "missed, with an error in a change of substrate of 0.63 eV, against a bar of 0.40 and 1.31 for predicting no change", "least_change_taken_as_resolved": "0.65 eV"}, "hole barrier": {"bar": "missed, with an error in a change of substrate of 0.80 eV, against a bar of 0.40 and 1.71 for predicting no change", "least_change_taken_as_resolved": "0.8 eV"}}, "failed": {"a barrier's change between two metals on one substrate": "an error of 0.44 eV, against a bar of 0.40 and 0.38 for predicting no change", "work of separation": "an error in a change of 1.04 J/m², against a bar of 0.45 and 0.54 for predicting no change"}}, "warnings": ["Nothing tests how far the two crystals would react in time, or whether this interface could be grown. Other faces, endings or oxygen contents can give very different values."], "caution": "Some of these results are doubtful; see the notes after them.", "substrate": {"formula": "Cu2CdSiSe4", "space_group": "Pmn2_1", "face": "(010)", "cells_in_the_ending": 1, "outer_planes_before_relaxing": "Cu₂Se₂, SiSe at 1.0 Å, CdSe at 1.3 Å", "on_the_relaxed_bare_face": "each element's outermost atom lies at a depth of 0.0 Å for Se, 0.8 Å for Cu, 1.1 Å for Si and 1.4 Å for Cd", "hse06_gap_eV": 1.57, "r2scan_rvv10_gap_without_spin_orbit_coupling_eV": 0.8, "spin_orbit_coupling_included": true, "bare_ionisation_energy_eV": 5.58, "bare_electron_affinity_eV": 4.01}, "film": {"formula": "In", "space_group": "I4/mmm", "face": "(001)", "cells_in_the_ending": 1, "outer_planes_before_relaxing": "In, In at 2.4 Å", "note": "The lattice lengths are the unstrained crystal's, and the bare levels the strained film's.", "bare_work_function_eV": 4.01}, "fit": "10 cells of In(001) on 2 of Cu₂CdSiSe₄(010), with [100] along [001], in 104.8 Å² and 178 atoms; the film is strained by −0.9% and −3.4% in the plane and +4.7% along its normal", "values": {"electron_barrier_eV": 0.32, "hole_barrier_eV": 1.25, "work_of_separation_J_per_m2": 0.44, "shortest_distance_across_A": 2.67, "interface_dipole_eV": -0.32}, "standard_errors": {}, "definitions": {"electron_barrier_eV": "The substrate's conduction edge less the Fermi level.", "hole_barrier_eV": "The Fermi level less the substrate's valence edge.", "work_of_separation_J_per_m2": "The energy to part the interface into two relaxed slabs, with the film still strained.", "shortest_distance_across_A": "The shortest distance between an atom of the substrate and one of the film.", "interface_dipole_eV": "How far joining raises the film's levels against the substrate's, from where a common vacuum level puts them."}, "search": ["the learned potential PET-MAD, with D3's dispersion, relaxed 32 placings, and has a work of separation of 0.46 J/m² for this one", "Cu₂CdSiSe₄ ends, before relaxing and in one cell of its face, in Cu₂Se₂, SiSe at 1.0 Å, CdSe at 1.3 Å"], "other_endings": [], "bonding": "shortest distance across 2.67 Å (In–Cu, the film's atom first); contacts within 1.17 times their covalent radii and 0.7 Å of both atoms' shortest: In–Cu 9.5 per nm² at 2.67–2.83 Å, In–Se 1.9 per nm² at 2.98 Å", "structure": {"cell_A": [[6.556, 0.0, 0.0], [0.0, 15.978, 0.0], [0.0, 0.0, 50.4]], "symbols": "Se Se Cu Cu Se Si Cd Se Se Cd Si Se Cu Cu Se Se Se Se Cu Cu Se Si Cd Se Se Cd Si Se Cu Cu Se Se Se Se Cu Cu Se Si Cd Se Se Cd Si Se Cu Cu Se Se Se Se Cu Cu Se Si Cd Se Se Cd Si Se Cu Cu Se Se Se Se Cu Cu Se Si Cd Se Se Cd Si Se Cu Cu Se Se Se Se Cu Cu Se Si Cd Se Se Cd Si Se Cu Cu Se Se Se Se Cu Cu Se Si Cd Se Se Cd Si Se Cu Cu Se Se Se Se Cu Cu Se Si Cd Se Se Cd Si Se Cu Cu Se Se In In In In In In In In In In In In In In In In In In In In In In In In In In In In In In In In In In In In In In In In In In In In In In In In In In", "substrate_atoms": 128, "positions_from_the_learned_potential_A": [[5.72, 2.19, 6.61], [5.72, 5.81, 6.62], [3.56, 2.04, 7.45], [3.55, 5.95, 7.46], [2.25, 3.99, 7.44], [6.5, 4.0, 7.77], [6.41, 0.01, 7.95], [2.56, 15.98, 8.05], [5.91, 4.0, 10.0], [3.24, 3.99, 9.95], [3.23, 0.0, 10.23], [5.52, 0.0, 10.44], [0.0, 2.01, 11.19], [0.0, 5.98, 11.19], [2.39, 1.82, 11.32], [2.39, 6.17, 11.32], [5.67, 2.17, 13.44], [5.67, 5.81, 13.44], [3.28, 1.99, 13.57], [3.28, 6.0, 13.57], [2.24, 3.99, 14.36], [6.5, 3.99, 14.56], [6.53, 0.0, 14.73], [2.63, 0.0, 14.75], [5.9, 3.99, 16.78], [3.25, 3.99, 16.8], [3.23, 0.0, 16.97], [5.52, 0.0, 17.17], [0.0, 2.01, 17.96], [0.0, 5.98, 17.96], [2.39, 1.82, 18.09], [2.39, 6.17, 18.09], [5.67, 2.17, 20.21], [5.67, 5.81, 20.21], [3.28, 1.99, 20.34], [3.28, 6.0, 20.34], [2.24, 3.99, 21.13], [6.5, 3.99, 21.33], [6.53, 0.0, 21.51], [2.63, 0.0, 21.53], [5.9, 3.99, 23.55], [3.25, 3.99, 23.57], [3.23, 0.0, 23.74], [5.52, 0.0, 23.94], [0.0, 2.01, 24.74], [0.0, 5.98, 24.74], [2.39, 1.82, 24.86], [2.39, 6.17, 24.86], [5.67, 2.17, 26.99], [5.67, 5.81, 26.99], [3.3, 1.98, 27.09], [3.3, 6.03, 27.1], [2.21, 4.0, 27.76], [6.5, 4.0, 28.12], [6.53, 0.0, 28.26], [2.62, 15.98, 28.2], [5.9, 3.98, 30.39], [3.26, 4.01, 30.12], [3.22, 0.0, 30.39], [5.53, 0.0, 30.73], [6.47, 2.0, 31.92], [6.35, 5.96, 31.86], [2.36, 1.85, 31.44], [2.27, 6.14, 31.44], [5.72, 10.18, 6.61], [5.72, 13.8, 6.62], [3.56, 10.03, 7.45], [3.55, 13.94, 7.46], [2.25, 11.98, 7.44], [6.5, 11.99, 7.77], [6.41, 8.0, 7.95], [2.56, 7.99, 8.05], [5.91, 11.98, 10.0], [3.24, 11.98, 9.95], [3.23, 7.99, 10.23], [5.52, 7.99, 10.44], [0.0, 9.99, 11.19], [0.0, 13.97, 11.19], [2.39, 9.81, 11.32], [2.39, 14.16, 11.32], [5.67, 10.16, 13.44], [5.67, 13.8, 13.44], [3.28, 9.98, 13.57], [3.28, 13.99, 13.57], [2.24, 11.98, 14.36], [6.5, 11.98, 14.56], [6.53, 7.99, 14.73], [2.63, 7.99, 14.75], [5.9, 11.98, 16.78], [3.25, 11.98, 16.8], [3.23, 7.99, 16.97], [5.52, 7.99, 17.17], [0.0, 9.99, 17.96], [0.0, 13.97, 17.96], [2.39, 9.81, 18.09], [2.39, 14.16, 18.09], [5.67, 10.16, 20.21], [5.67, 13.8, 20.21], [3.28, 9.98, 20.34], [3.28, 13.99, 20.34], [2.24, 11.98, 21.13], [6.5, 11.98, 21.33], [6.53, 7.99, 21.51], [2.63, 7.99, 21.53], [5.9, 11.98, 23.55], [3.25, 11.98, 23.57], [3.23, 7.99, 23.74], [5.52, 7.99, 23.94], [0.0, 9.99, 24.74], [0.0, 13.97, 24.74], [2.39, 9.81, 24.86], [2.39, 14.16, 24.86], [5.67, 10.16, 26.99], [5.67, 13.8, 26.99], [3.3, 9.95, 27.1], [3.3, 13.99, 27.09], [2.2, 11.98, 27.76], [6.5, 11.98, 28.12], [6.47, 7.99, 28.31], [2.58, 7.99, 28.24], [5.9, 12.01, 30.39], [3.26, 11.97, 30.13], [3.16, 7.99, 30.43], [5.46, 7.99, 30.76], [6.34, 10.03, 31.85], [6.47, 13.98, 31.92], [2.27, 9.84, 31.44], [2.36, 14.14, 31.44], [0.66, 6.41, 43.79], [2.3, 4.81, 41.35], [0.67, 6.41, 38.93], [2.47, 5.16, 36.42], [0.51, 6.49, 34.37], [0.66, 3.21, 43.79], [2.3, 1.61, 41.35], [0.67, 3.22, 38.93], [2.25, 1.95, 36.54], [0.91, 3.39, 34.07], [0.66, 0.02, 43.79], [2.3, 14.39, 41.35], [0.67, 0.02, 38.93], [2.24, 14.05, 36.54], [0.29, 0.01, 33.94], [0.66, 12.8, 43.79], [2.3, 11.2, 41.35], [0.67, 12.81, 38.93], [2.46, 10.84, 36.41], [0.93, 12.6, 34.08], [0.66, 9.61, 43.79], [2.3, 8.0, 41.35], [0.67, 9.61, 38.93], [3.18, 7.99, 35.0], [0.51, 9.52, 34.37], [3.94, 6.41, 43.79], [5.58, 4.81, 41.35], [3.94, 6.41, 38.93], [5.6, 4.69, 36.54], [4.25, 5.56, 33.57], [3.94, 3.21, 43.79], [5.58, 1.61, 41.35], [3.94, 3.22, 38.93], [5.61, 1.59, 36.52], [4.39, 2.59, 33.58], [3.94, 0.02, 43.79], [5.58, 14.39, 41.35], [3.94, 0.02, 38.93], [5.61, 14.42, 36.52], [3.41, 0.0, 34.61], [3.94, 12.8, 43.79], [5.58, 11.2, 41.35], [3.94, 12.81, 38.93], [5.59, 11.31, 36.53], [4.41, 13.39, 33.6], [3.94, 9.61, 43.79], [5.58, 8.0, 41.35], [3.94, 9.61, 38.93], [5.6, 8.0, 36.73], [4.24, 10.42, 33.56]], "relaxed_positions_A": [[5.72, 2.19, 6.61], [5.72, 5.81, 6.62], [3.56, 2.04, 7.45], [3.55, 5.95, 7.46], [2.25, 3.99, 7.44], [6.5, 4.0, 7.77], [6.41, 0.01, 7.95], [2.56, 15.98, 8.05], [5.91, 4.0, 10.0], [3.24, 3.99, 9.95], [3.23, 0.0, 10.23], [5.52, 0.0, 10.44], [0.0, 2.01, 11.19], [0.0, 5.98, 11.19], [2.39, 1.82, 11.32], [2.39, 6.17, 11.32], [5.67, 2.17, 13.44], [5.67, 5.81, 13.44], [3.28, 1.99, 13.57], [3.28, 6.0, 13.57], [2.24, 3.99, 14.36], [6.5, 3.99, 14.56], [6.53, 0.0, 14.73], [2.63, 0.0, 14.75], [5.9, 3.99, 16.78], [3.25, 3.99, 16.8], [3.23, 0.0, 16.97], [5.52, 0.0, 17.17], [0.0, 2.01, 17.96], [0.0, 5.98, 17.96], [2.39, 1.82, 18.09], [2.39, 6.17, 18.09], [5.67, 2.17, 20.21], [5.67, 5.81, 20.21], [3.28, 1.99, 20.34], [3.28, 6.0, 20.34], [2.24, 3.99, 21.13], [6.5, 3.99, 21.33], [6.53, 0.0, 21.51], [2.63, 0.0, 21.53], [5.9, 3.99, 23.55], [3.25, 3.99, 23.57], [3.23, 0.0, 23.74], [5.52, 0.0, 23.94], [0.0, 2.01, 24.74], [0.0, 5.98, 24.74], [2.39, 1.82, 24.86], [2.39, 6.17, 24.86], [5.67, 2.17, 26.99], [5.67, 5.81, 26.99], [3.3, 1.99, 27.09], [3.3, 6.01, 27.1], [2.21, 4.0, 27.78], [6.49, 4.0, 28.14], [6.54, -0.0, 28.29], [2.64, 15.98, 28.19], [5.9, 3.96, 30.41], [3.28, 4.0, 30.16], [3.24, 0.0, 30.39], [5.54, 0.0, 30.74], [6.5, 1.97, 31.99], [6.34, 5.97, 31.84], [2.36, 1.84, 31.42], [2.25, 6.15, 31.41], [5.72, 10.18, 6.61], [5.72, 13.8, 6.62], [3.56, 10.03, 7.45], [3.55, 13.94, 7.46], [2.25, 11.98, 7.44], [6.5, 11.99, 7.77], [6.41, 8.0, 7.95], [2.56, 7.99, 8.05], [5.91, 11.98, 10.0], [3.24, 11.98, 9.95], [3.23, 7.99, 10.23], [5.52, 7.99, 10.44], [0.0, 9.99, 11.19], [0.0, 13.97, 11.19], [2.39, 9.81, 11.32], [2.39, 14.16, 11.32], [5.67, 10.16, 13.44], [5.67, 13.8, 13.44], [3.28, 9.98, 13.57], [3.28, 13.99, 13.57], [2.24, 11.98, 14.36], [6.5, 11.98, 14.56], [6.53, 7.99, 14.73], [2.63, 7.99, 14.75], [5.9, 11.98, 16.78], [3.25, 11.98, 16.8], [3.23, 7.99, 16.97], [5.52, 7.99, 17.17], [0.0, 9.99, 17.96], [0.0, 13.97, 17.96], [2.39, 9.81, 18.09], [2.39, 14.16, 18.09], [5.67, 10.16, 20.21], [5.67, 13.8, 20.21], [3.28, 9.98, 20.34], [3.28, 13.99, 20.34], [2.24, 11.98, 21.13], [6.5, 11.98, 21.33], [6.53, 7.99, 21.51], [2.63, 7.99, 21.53], [5.9, 11.98, 23.55], [3.25, 11.98, 23.57], [3.23, 7.99, 23.74], [5.52, 7.99, 23.94], [0.0, 9.99, 24.74], [0.0, 13.97, 24.74], [2.39, 9.81, 24.86], [2.39, 14.16, 24.86], [5.67, 10.16, 26.99], [5.67, 13.8, 26.99], [3.3, 9.97, 27.1], [3.3, 13.98, 27.09], [2.21, 11.98, 27.78], [6.49, 11.98, 28.15], [6.49, 7.99, 28.32], [2.59, 7.99, 28.19], [5.9, 12.02, 30.41], [3.28, 11.98, 30.16], [3.16, 7.99, 30.4], [5.45, 7.99, 30.75], [6.34, 10.01, 31.84], [6.5, 14.01, 31.99], [2.25, 9.83, 31.41], [2.36, 14.14, 31.42], [0.68, 6.4, 43.84], [2.32, 4.8, 41.41], [0.68, 6.4, 38.98], [2.45, 5.19, 36.49], [0.5, 6.49, 34.37], [0.68, 3.2, 43.84], [2.32, 1.6, 41.41], [0.68, 3.21, 38.98], [2.23, 1.92, 36.59], [1.02, 3.42, 34.1], [0.68, 0.01, 43.84], [2.32, 14.38, 41.41], [0.68, 0.01, 38.98], [2.23, 14.06, 36.59], [0.22, 0.0, 34.0], [0.68, 12.79, 43.84], [2.32, 11.19, 41.41], [0.68, 12.79, 38.98], [2.45, 10.8, 36.49], [1.03, 12.56, 34.1], [0.68, 9.59, 43.84], [2.32, 7.99, 41.41], [0.68, 9.6, 38.98], [3.17, 7.99, 35.06], [0.5, 9.5, 34.37], [3.96, 6.4, 43.84], [5.6, 4.8, 41.41], [3.96, 6.4, 38.98], [5.6, 4.7, 36.57], [4.21, 5.58, 33.59], [3.96, 3.2, 43.84], [5.6, 1.6, 41.41], [3.96, 3.21, 38.98], [5.54, 1.59, 36.55], [4.45, 2.59, 33.65], [3.96, 0.01, 43.84], [5.6, 14.38, 41.41], [3.96, 0.01, 38.98], [5.54, 14.41, 36.55], [3.29, 0.01, 34.53], [3.96, 12.79, 43.84], [5.6, 11.19, 41.41], [3.96, 12.79, 38.98], [5.59, 11.3, 36.56], [4.45, 13.39, 33.65], [3.96, 9.59, 43.84], [5.6, 7.99, 41.41], [3.96, 9.6, 38.98], [5.61, 8.0, 36.75], [4.21, 10.4, 33.58]], "largest_force_eV_per_A": 0.014}, "notes_on_the_results": {"known_limit": "Against measurements of liquid metals on crystals with a gap, this method's works of separation did worse than predicting no change. They are those of ideal, clean faces, and can be many times the measured ones, above all on diamond, SiC and nitrides. ", "warnings": ["The joined cell has rearranged, moving an atom of In in In by 1.7 Å, and another search could end elsewhere.", "The calculated cell of In differs in shape from its measured one by over 5%, so the fit and the strains may not be the real crystal's."]}, "run_times": ["structure search with the learned potential PET-MAD and D3 (178 atoms): 192 s on 16 vCPUs (AMD EPYC).", "r²SCAN+rVV10 potentials and edges of a bulk crystal in our DFT code (16 atoms): 9 s on 16 vCPUs (AMD EPYC).", "HSE06 band edges of a bulk crystal in our DFT code (16 atoms): 16 s on 16 vCPUs (AMD EPYC).", "r²SCAN+rVV10 relaxation of a slab in our DFT code, 3 runs (50 to 178 atoms): 30 to 1,475 s each on 16 vCPUs (AMD EPYC).", "r²SCAN+rVV10 single point of a slab in our DFT code (178 atoms): 275 s on 60 vCPUs (AMD EPYC).", "r²SCAN+rVV10 single point of a slab in our DFT code, 2 runs (50 to 128 atoms): 61 to 342 s each on 16 vCPUs (AMD EPYC)."]}